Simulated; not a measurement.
{"formula": "Pb2(CO3)Cl2", "space_group": "P4/mbm", "property": "band gap under pressure", "method": {"name": "r²SCAN, from cells of slightly less and more volume with the shape and atoms relaxed, at 0 K", "program": "dft", "known_error": "In our tests of r²SCAN on nine mostly stiff crystals without moments, the gap's dE/d ln V was on average 1.0 eV from the measured one and its dE/dP 7 meV per GPa, though a soft crystal's error per GPa can be many times that."}, "notes": ["The slopes leave out spin–orbit coupling, which can change them.", "The remaining notes are on the crystal's structure and ground state.", "The gap in r²SCAN is typically 20 to 30% too narrow, by our tests.", "With spin–orbit coupling a gap in r²SCAN is usually too narrow, so it needn't be nearer the real one than the gap without."], "caution": "Some of these results are doubtful; see the notes after them.", "values": {"gap_slope_with_pressure_meV_per_GPa": 6.0, "gap_slope_with_log_volume_eV": -0.28, "least_direct_gap_slope_with_log_volume_eV": -0.41, "hydrostatic_bulk_modulus_GPa": 46.4}, "structure": {"cell": {"a": 8.156, "c": 8.936}, "sites": [["Pb", "8k", 0.1656, 0.6656, 0.2587], ["C", "4g", 0.3222, 0.8222, 0], ["O", "4g", 0.2093, 0.7093, 0], ["O", "8k", 0.3725, 0.8725, 0.1276], ["Cl", "4e", 0, 0, 0.2412], ["Cl", "4h", 0.3516, 0.8516, 0.5]], "relaxed_in": "r²SCAN", "starting_structure": "a measured one from the Crystallography Open Database"}, "ground_state": {"method": "r²SCAN", "program": "dft", "energy_above_hull_meV_per_atom": 0, "band_gap_eV": 3.76, "band_gap_with_spin_orbit_eV": 3.24, "magnetic_order": "none"}, "notes_on_the_results": {"notes": ["With 2% less and more volume (steps of 0.02 in ln V), and the shape and atoms relaxed, the pressure changes by +0.98 and −0.87 GPa, which is a bulk modulus of 46.4 GPa. Each 1% of volume changes a by 0.33% and c by 0.35%.", "The r²SCAN gap changes by +2 meV when squeezed and by −9 meV when stretched, so dE/d ln V is −0.28 eV and dE/dP is 6.0 meV per GPa. The two sides differ, so that slope is rough.", "The least direct gap changes by +7 meV when squeezed and by −9 meV when stretched, so its dE/d ln V is −0.41 eV and its dE/dP is 8.8 meV per GPa.", "A slope of under 1 eV in the volume is within the method's error, so even its sign is unsure."]}, "run_times": {"this_property": ["r²SCAN relaxation in a fixed cell, 5 runs (32 atoms, 5×5×5 k-mesh): from 15 s (1 step) to 34 s (6 steps) on 16 vCPUs (AMD EPYC), summing to 2.1 min.", "r²SCAN single point with band energies, 3 runs (32 atoms, 3×3×3 k-mesh, bands at 21 k-points): 8 to 11 s each on 16 vCPUs (AMD EPYC), summing to 30 s.", "Together these used 42 vCPU-minutes."]}}